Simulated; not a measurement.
{"formula": "LaMg2Pd", "space_group": "Cmcm", "property": "plasma frequency and Fermi velocity", "method": {"name": "r²SCAN", "program": "The DFT code and BoltzTraP2 26.3.1", "known_error": "In our tests on 28 metals, its plasma frequencies missed the measured ones by 13% in the median and were mostly too high, most of all in the magnets Fe and FeSn, at 1.7 and 2.6 times the measured."}, "notes": ["BoltzTraP2 interpolated the bands from 1328 irreducible k-points. The sums over the Fermi surface are at 300 K, without spin–orbit coupling. The plasma frequency is Drude's, unscreened. All electrons are taken to have one mean free path λ, which isn't calculated. Correlations that make electrons heavier are left out."], "structure": {"cell": {"a": 4.354, "b": 10.469, "c": 8.35}, "sites": [["La", "4c", 0, 0.0598, 0.25], ["Mg", "8f", 0, 0.3456, 0.0543], ["Pd", "4c", 0, 0.7781, 0.25]], "relaxed_in": "r²SCAN", "starting_structure": "a calculated one from the Materials Project"}, "values": {"plasma_frequency_eV": 3.15, "rms_fermi_velocity_1e5_m_per_s": 4.06, "resistivity_times_mean_free_path_1e-16_ohm_m2": 22.1, "lowest_plasma_frequency_eV": 2.0, "highest_plasma_frequency_eV": 4.05, "resistivity_times_mean_free_path_along_best_axis_1e-16_ohm_m2": 14.5, "resistivity_times_mean_free_path_along_worst_axis_1e-16_ohm_m2": 44.3}, "ground_state": {"method": "r²SCAN", "program": "dft", "energy_above_hull_meV_per_atom": 0, "magnetic_order": "none"}, "notes_on_the_results": {"notes": ["The plasma frequency is 4.05 eV along a, 3.05 along c and 2.00 along b, with a root mean square of 3.15.", "The resistivity times λ is 14.5 × 10⁻¹⁶ Ω m² along a, 22.6 along c and 44.3 along b, with a harmonic mean of 22.1."]}, "run_times": {"this_property": ["r²SCAN single point with band energies (8 atoms, 240 k-points, bands at 88 k-points): 36 s on 4 vCPUs (AMD EPYC).", "r²SCAN single point with band energies, 6 runs (8 atoms, 240 k-points): from 6 s (bands at 200 k-points) to 54 s (bands at 1,328 k-points) on 16 vCPUs, summing to 2.1 min.", "BoltzTraP2, band interpolation and Boltzmann transport, 4 runs (8 atoms, 6 bands): from 4 s (88 irreducible k-points) to 14 s (1,328 irreducible k-points) on 4 vCPUs (AMD EPYC), summing to 27 s.", "Together these used 38 vCPU-minutes."]}}